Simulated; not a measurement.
{"formula": "ZrTi2O6", "space_group": "P1", "property": "large polarons", "method": {"name": "r²SCAN, by Fröhlich's model and Feynman's solution of it, from the band masses, the Born charges and the vibrations at Γ", "program": "dft", "known_error": "In our tests on six simple semiconductors and halides, the electrons' coupling lay within 20% of the value that follows from measurements in five (listed by Devreese, arXiv:cond-mat/0004497) and was half of it in CuCl (whose measured phonon we took from memory), and holes, edges of d or f bands and compounds of Pb, Bi or Po weren't tested."}, "notes": ["Masses are in electron masses, at the polar phonons' energy from each band edge, and α is the Fröhlich coupling. The model leaves out short-range forces, which can trap a carrier whatever its α.", "Here k is in the reciprocal vectors of the cell that is given.", "The remaining notes are on the crystal's structure and ground state.", "In a wide-gap oxide of Ti, V, Nb, Ta, Mo or W, the gap in r²SCAN is typically 0 to 15% below the measured edge of absorption, by our tests."], "structure": {"cell": {"a": 4.721, "b": 5.544, "c": 15.002, "alpha": 89.94, "beta": 88.8, "gamma": 89.93}, "sites": [["Zr", "1a", 0, 0, 0], ["Zr", "1a", 0.0108, 0.9789, 0.3289], ["Zr", "1a", 0.4954, 0.1112, 0.5041], ["Zr", "1a", 0.9803, 0.595, 0.8342], ["Ti", "1a", 0.4764, 0.489, 0.664], ["Ti", "1a", 0.5022, 0.4764, 0.3324], ["Ti", "1a", 0.4988, 0.4731, 1.0024], ["Ti", "1a", 0.4814, 0.123, 0.8305], ["Ti", "1a", 0.5136, 0.1151, 0.1677], ["Ti", "1a", 0.9873, 0.6203, 0.5009], ["Ti", "1a", 1.0081, 0.6047, 0.1646], ["Ti", "1a", 0.9811, 0.9838, 0.6707], ["O", "1a", 0.186, 0.9127, 0.5623], ["O", "1a", 0.2023, 0.6887, 0.7183], ["O", "1a", 0.2315, 0.6754, 0.0566], ["O", "1a", 0.2268, 0.9047, 0.8852], ["O", "1a", 0.2505, 0.9011, 0.2165], ["O", "1a", 0.2469, 0.6807, 0.3939], ["O", "1a", 0.226, 0.1918, 0.7287], ["O", "1a", 0.2728, 0.4139, 0.2248], ["O", "1a", 0.2549, 0.421, 0.5584], ["O", "1a", 0.2598, 0.3918, 0.9027], ["O", "1a", 0.29, 0.1973, 0.3887], ["O", "1a", 0.309, 0.1849, 0.0624], ["O", "1a", 0.6663, 0.4175, 0.7723], ["O", "1a", 0.7154, 0.1908, 0.2729], ["O", "1a", 0.7207, 0.2028, 0.9309], ["O", "1a", 0.713, 0.1907, 0.6181], ["O", "1a", 0.7413, 0.4151, 0.4414], ["O", "1a", 0.7562, 0.4023, 0.1044], ["O", "1a", 0.7387, 0.686, 0.6071], ["O", "1a", 0.7535, 0.6922, 0.949], ["O", "1a", 0.7458, 0.9162, 0.7766], ["O", "1a", 0.7807, 0.9062, 0.117], ["O", "1a", 0.7817, 0.6683, 0.2739], ["O", "1a", 0.7845, 0.8968, 0.443]], "relaxed_in": "r²SCAN", "starting_structure": "a calculated one from the Materials Project"}, "values": {"electron_frohlich_coupling": 6.19, "electron_polaron_binding_meV": null, "electron_polaron_mass_m_e": null, "hole_frohlich_coupling": 3.51, "hole_polaron_binding_meV": 314, "hole_polaron_mass_m_e": null, "mean_longitudinal_polar_phonon_meV": 85}, "ground_state": {"method": "r²SCAN", "program": "dft", "energy_above_hull_meV_per_atom": 32, "magnetic_order": "none"}, "notes_on_the_results": {"notes": ["ε∞ is 5.91 and ε₀ is 53.9, and 1/ε∞ − 1/ε₀, as a mean over directions, is 0.150. The longitudinal polar modes that screen most lie between 51 and 102 meV.", "Electrons, at the zone-boundary point k = (0, 0, 0.5): the conductivity mass is 9.3, and α uses ⟨√m⟩² = 10. Summed over the polar modes, α is 6.19, and with a mean phonon of 85 meV the length √(ħ/2mω) is 2.1 Å. The polaron is bound by 590 meV, and its mass is 140. With the band's anisotropy, the coupling adds to the polaron's mass, to first order, as α = 8.86 would in a round band. By direction and band, the masses run from about 2.6 to 35 or more, so one mass stands for them only roughly. The polaron's binding and mass count as no value, since so strongly coupled a carrier may well trap itself and hop, which a large polaron's model doesn't describe. Many carriers would lie further from the edge than the band was followed, so the conductivity mass and the polaron's mass are rough.", "Holes, at Γ: the conductivity mass is 4.0, and α uses ⟨√m⟩² = 3.3. Summed over the polar modes, α is 3.51, and with a mean phonon of 85 meV the length √(ħ/2mω) is 3.7 Å. The polaron is bound by 314 meV, and its mass is 9.2. By direction and band, the masses run from about 1.8 to 5.5 or more, so one mass stands for them only roughly. So heavy a carrier, with so short a length, may really be a small polaron, which this model doesn't describe. The band is no ellipsoid, and by a rough estimate its warping could change the polaron's mass by over a fifth. So the polaron's mass counts as no value.", "Each band within 0.12 eV of an edge is calculated out to 0.4 Å⁻¹ from it, and interpolated smoothly between the calculated directions. The conductivity mass is from the carriers' mean squared speed in those bands, by Boltzmann's weights. Their kT is set to two fifths of the phonons' energy, so that a parabolic band's current would be carried at that energy.", "For the coupling and the range of masses, a band is taken as a parabola in each direction, which understates α and the polaron's mass where it flattens further out. Where it doesn't reach the phonons' energy, the parabola is fitted where it comes nearest to that, and is rough. In the coupling, a split-off band counts by its Boltzmann factor at 300 K, or is left out if it's over 0.04 eV away and flat in some direction. A polaron's mass is the conductivity mass times the factor that Feynman's whole solution gives for the ellipsoid that best fits its band."]}, "run_times": {"this_property": ["r²SCAN DFPT Γ-point phonons, permittivity and Born charges with their ground state (36 atoms, 24 k-points, further k-points of its own for the field's response): 8 s on one H100 GPU.", "r²SCAN single point with band energies, 2 runs (36 atoms, 24 k-points, bands at 189 k-points): 1.8 to 2.7 min each on 16 vCPUs (Intel Xeon).", "Together these used 73 vCPU-minutes and 8 s of an H100."]}}